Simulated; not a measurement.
{"formula": "LaAg2Zn", "space_group": "Fm-3m", "property": "optical response and colour of a metal", "method": {"name": "r²SCAN", "program": "dft", "known_error": "In our tests on 21 metals, its reflectance near 633 nm missed the measured one by 4 percentage points in the median, but by 19 to 28 in copper, TiN and AuAl₂, and in an earlier test by 38 in VN."}, "notes": ["The spectrum is that of independent particles, without local fields or spin–orbit coupling. The free electrons' damping isn't calculated, but taken as 0.1 eV. The transitions between bands are smeared by 0.1 eV, and their lifetimes, which would smooth peaks and dips, are left out.", "A reflectance is a flat surface's at normal incidence, and the colour is that of its mirror reflection in daylight. They and ε are means over polarisations. The film is free-standing and has that mean ε, and the sunlight is AM1.5G. The sphere is far smaller than the wavelength, and a value for a range is a mean over photon energy. The dip is the lowest clear local minimum from 390 to 750 nm, and its place is only rough.", "r²SCAN puts the filled d bands of Ag too high, so any transitions from them begin too low, in a true metal by some tenths of an eV. r²SCAN misplaces the f levels of La, so the transitions from or to them are unreliable.", "The lowest plasmon is taken as the first energy at which ε₁ rises through zero with an ε₂ under 2, or under 5 if that zero is sharp. The strongest peak of energy loss can lie far higher. Over 8 eV ε₁ often grazes zero, so the plasmon can be many eV wide, and another zero could have counted. Its energy hasn't been tested against measurement."], "values": {"unscreened_plasma_energy_of_free_electrons_eV": 5.09, "lowest_plasmon_eV": 11.17, "interband_onset_eV": null, "reflectance_percent": {"450 nm": 37, "550 nm": 63, "633 nm": 70, "650 nm": 70}, "permittivity_at_633_nm": {"ε1": -11, "ε2": 12}, "dip_in_reflectance": {"wavelength_nm": 440, "reflectance_percent": 35}, "interband_ε2": {"0.5 eV": 27, "0.75 eV": 24, "1 eV": 23, "1.25 eV": 30, "1.5 eV": 30, "2 eV": 11, "3 eV": 8.5, "5 eV": 7.8}, "plasmonic_quality_−ε1/ε2_at_633_nm": 0.99, "colour_CIELAB": {"L*": 83, "a*": -2, "b*": 23, "C*": 23}, "sunlight_absorbed_by_an_opaque_piece_percent": 36, "daylight_through_a_10_nm_film_percent": 42, "absorption_of_a_small_sphere_in_water_um2_per_um3": {"400 to 700 nm": 29, "700 to 1350 nm": 4.8}, "mean_interband_ε2_from_800_to_2500_nm": 26}, "structure": {"cell": {"a": 7.069}, "sites": [["La", "4a", 0, 0, 0], ["Ag", "8c", 0.25, 0.25, 0.25], ["Zn", "4b", 0.5, 0.5, 0.5]], "relaxed_in": "r²SCAN", "starting_structure": "a guess, made by putting other elements into a known structure and scaling its cell"}, "ground_state": {"method": "r²SCAN", "program": "dft", "energy_above_hull_meV_per_atom": 146, "magnetic_order": "none"}, "notes_on_the_results": {"notes": ["The mean ε₁ first rises through zero at 2.83 eV, but with an ε₂ of 6.6 that is too damped to count as a plasmon. The lowest zero that is sharp, or has little loss, is the plasmon at 11.17 eV.", "Up to 8 eV, the mean ε₂ of the transitions between bands has local peaks of 31 at 1.4 eV, 8.8 at 3.0 eV and 8.5 at 4.8 eV. It is already over 1 at 0.3 eV, the lowest energy that is looked at, so no onset is given. A clear window, in which it stays under 1 just above the plasmon, is looked for only where the plasmon lies under 5 eV.", "Between 0.5 and 5 eV, a small sphere of it in water absorbs with its most prominent peak at 2.64 eV, where its cross-section for each volume is 46 μm² per μm³ and ε is −2.3 + 5.9i. By 5 eV that cross-section has risen further, to 60. The sphere's plasmon needs ε₁ near −3.5 and a small ε₂."]}, "run_times": {"this_property": ["r²SCAN single point with independent-particle optics (4 atoms, 9×9×9 k-mesh, 70 bands, k·p interpolation between the k-points): 23 s on 4 vCPUs (Intel Xeon)."]}}